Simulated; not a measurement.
{"material": "amorphous SiO₂/largely crystalline HfO₂ with an oxide layer of V, at 10.9×10¹⁴ cations/cm²", "family": "thinner and thicker dipole layers between amorphous silica and largely crystalline hafnia", "design": {"dopant": "V", "codopant": null, "share": 50, "cations": 12}, "added_cations_1e14_per_cm2": {"V": 10.88}, "method": "Learned potentials made this structure. NEP89 quenched the two films, and PET-MAD relaxed them, and then, with every mass set to 25 u, melted the middle of the stack at 5000 K, held it at 3200 K for 4.5 ps, cooled it to 1400 K in 9 ps and then to 100 K, and relaxed it. r²SCAN at 500 eV (PAW, Γ point, dipole correction) then relaxed it for up to 12 steps, towards 0.12 eV/Å. Atoms tagged 0 stayed where the potentials put them, and those tagged 2 moved as one body. The undoped stacks' and crystalline oxides' values were calculated beforehand in the DFT code, with the same PAW files. A threshold shift is the vacuum step of a blank, which is the same stack with a layer of HfO₂, less this stack's. Each film's order is measured by the strongest Bragg peak of its outermost 12 cations, which is 1 in a perfect crystal. With only that many atoms, even a glass has a sizeable peak by chance. They are mostly atoms that are held during the melt, so either film can be less ordered nearer the layer. A cell counts only if a chain of bonds to oxygen joins the silica to the hafnia. By our own rule, a bond is within 1.25 times the sum of two covalent radii, or 3.1 Å for Ag, Cd, Hg, Tl, Pb, Bi and Po. This test wasn't applied to the blank's cells, or to those of the check against measurements. The blank's layer has as many cations as this one. What HSE06 adds to the blank is taken from a blank with eight.", "check_against_measurements": "At this dose the method failed its check. With La, Al and Y, mean shifts from the blank were 0.37 V off, where predicting no shift gives 0.29, though the three came out in the measured order. From the stack with no layer, which wasn't the check's zero, they were 0.20 V off. The measured values were interpolated or scaled from other doses, and the other elements and quantities are unchecked at this one. No measured shift was compared for V.", "limits": "There is no silicon channel, gate metal or fixed charge, and the layer was put at the interface by hand. The potentials have no explicit long-range electrostatics. PET-MAD's energies favour large dipoles more than r²SCAN's do, so it probably exaggerates differences between layers. The slab's free faces can set its gap. The melt's height is fixed by an assumed volume for each oxide, which the added thickness mostly repeats.", "zero_of_the_shifts": "The blank only adds HfO₂ to HfO₂, which should shift nothing, yet its vacuum step lies 0.41 ± 0.05 V from that of the stack with no layer, for an unknown cause. So the zero of these shifts is unsure by about that much, and those from the blank were mostly more negative than the measured ones.", "threshold_shift_of_all_cells_V": {"mean": -0.652, "standard_error": 0.079, "cells": 111, "mean_from_the_stack_with_no_layer": -0.259}, "r2SCAN": {"vacuum_step_hafnia_less_silica_eV": 1.658, "slab_gap_eV": 1.079, "highest_filled_state_shares": {"Si": 0.0, "O": 0.94, "Hf": 0.05, "V": 0.0}, "lowest_empty_state_shares": {"Si": 0.01, "O": 0.28, "Hf": 0.0, "V": 0.7}, "threshold_shift_V": -3.628, "largest_force_left_eV_per_angstrom": 0.178, "dopants": {"V": {"effective_coordination_number": 3.7, "oxygen_bond_angstrom": 1.711, "share_of_its_oxygens_on_Si": 0.13, "share_of_its_oxygens_on_Hf": 0.38}}, "strongest_Bragg_peak_of_the_outermost": {"Hf": 1.0, "Si": 0.56}, "fewest_bonds_to_cut_to_part_the_films": 3, "Si_O_Si_bridges": 45, "oxygens_on_one_Si": 5, "O_O_bonds": 0}, "structure_from_the_learned_potentials": {"cell_angstrom": [10.5, 10.5, 32.0], "elements": "Si O Si O O Si Si O Si O O O O Si O Si O O O O Si O Si O O Si Si Si O O O O Si O O Si O O O Si O O O Si O Si O O O O O O O Si Si O O O O O O O Si Si Si O Si O O Si O O O Hf O O O Hf Hf O Hf O O O O O O O O O O Hf O O O Hf O O O Hf O O O O O Hf O O O Hf O Hf O Hf Hf O Hf O O O O O Hf Hf O Hf Hf O O O Hf O Hf Hf O O Hf O O O Hf O Hf Hf O V O O O O V O O O V O V V O V O V O O O O O O V O O O V O O O O O V O O O V O V O", "tags": "000011000110111111111010000111101010110101001101010011001110000000001100122111212212122122211111112122112221221221221211122211112212211221222111111111111111111111111111111111111111111111", "positions_angstrom": [[4.75, 7.036, 8.771], [2.42, 5.132, 6.025], [0.911, 1.338, 6.29], [9.968, 1.146, 5.521], [1.706, 3.502, 16.452], [7.317, 5.617, 9.39], [4.015, 5.354, 6.403], [6.361, 6.863, 8.981], [9.177, 10.267, 5.954], [3.944, 7.273, 10.164], [1.122, 0.82, 11.896], [8.077, 5.046, 8.124], [2.713, 2.446, 10.091], [2.502, 0.327, 12.611], [6.477, 4.381, 9.98], [2.896, 8.217, 10.971], [5.34, 9.329, 10.369], [8.404, 6.517, 13.189], [7.135, 0.66, 9.8], [0.333, 6.6, 9.761], [1.076, 5.98, 11.199], [4.184, 5.686, 8.012], [7.533, 6.829, 11.881], [8.884, 2.545, 8.236], [4.571, 6.675, 5.615], [6.017, 2.934, 6.378], [1.333, 4.062, 6.619], [4.015, 2.232, 10.988], [1.956, 7.181, 11.777], [6.137, 5.947, 12.017], [3.115, 9.472, 11.908], [9.097, 10.41, 7.594], [1.652, 3.543, 9.716], [2.568, 8.235, 5.634], [4.636, 3.627, 11.527], [8.727, 3.839, 7.263], [7.653, 9.592, 14.538], [4.798, 1.317, 9.913], [7.56, 3.459, 6.173], [9.599, 5.499, 13.569], [10.188, 4.301, 6.625], [9.238, 1.912, 12.24], [1.618, 2.688, 5.784], [0.97, 7.788, 8.987], [1.925, 8.795, 9.708], [10.404, 1.604, 11.19], [4.386, 8.223, 7.711], [0.263, 2.983, 10.357], [6.209, 0.022, 7.63], [9.852, 0.635, 9.994], [0.701, 8.116, 7.452], [10.209, 9.089, 5.434], [2.018, 4.884, 10.537], [6.067, 4.365, 11.551], [6.171, 10.5, 6.0], [0.667, 1.459, 7.89], [8.28, 6.199, 10.556], [4.094, 6.397, 18.765], [7.486, 8.431, 11.595], [5.818, 1.536, 5.538], [7.659, 10.104, 5.424], [1.819, 3.884, 8.14], [4.148, 8.184, 6.088], [5.887, 1.155, 8.74], [1.2, 8.951, 6.148], [4.926, 4.071, 5.985], [9.696, 1.158, 8.48], [5.078, 9.391, 5.499], [0.048, 5.42, 12.24], [8.294, 2.803, 13.227], [1.77, 10.483, 6.16], [5.759, 2.565, 7.949], [9.124, 0.944, 20.108], [4.322, 2.471, 26.152], [0.322, 9.475, 24.563], [1.899, 4.903, 18.768], [2.156, 0.313, 20.091], [2.146, 2.523, 22.232], [6.988, 7.721, 25.049], [3.858, 2.312, 21.204], [4.324, 5.97, 26.151], [3.179, 0.722, 26.574], [6.282, 0.784, 22.99], [5.621, 7.72, 26.521], [4.281, 10.232, 21.248], [0.324, 5.973, 24.563], [5.572, 9.474, 24.565], [9.721, 4.572, 21.592], [0.369, 4.221, 26.518], [8.098, 2.471, 24.76], [8.1, 5.972, 24.758], [10.069, 5.009, 19.467], [3.23, 2.373, 18.364], [0.873, 6.259, 20.51], [0.589, 2.299, 21.051], [4.914, 6.206, 22.582], [5.79, 8.62, 17.288], [2.081, 0.655, 22.947], [8.428, 4.222, 26.571], [0.341, 6.065, 22.463], [5.569, 2.473, 24.565], [3.18, 7.722, 26.573], [6.617, 4.555, 15.308], [1.546, 7.707, 22.927], [0.319, 2.47, 24.56], [9.574, 2.47, 26.148], [3.178, 4.222, 26.576], [0.044, 9.677, 18.637], [5.62, 4.22, 26.521], [9.576, 9.47, 26.152], [4.092, 8.095, 22.584], [9.573, 5.97, 26.148], [0.372, 0.722, 26.52], [7.78, 7.432, 21.038], [1.737, 4.222, 25.047], [2.85, 9.472, 24.761], [5.727, 9.439, 22.381], [5.572, 5.971, 24.564], [3.357, 5.837, 21.203], [6.601, 7.519, 22.899], [7.736, 9.414, 21.683], [8.43, 0.723, 26.576], [4.324, 9.472, 26.15], [6.987, 0.722, 25.05], [9.164, 1.122, 22.784], [9.494, 9.712, 22.668], [7.699, 1.839, 18.864], [7.998, 8.791, 19.051], [2.847, 2.472, 24.762], [2.851, 5.97, 24.761], [5.694, 2.687, 22.374], [5.62, 0.723, 26.522], [1.736, 0.721, 25.046], [3.944, 0.995, 19.604], [10.164, 5.709, 17.514], [8.099, 9.472, 24.767], [1.739, 7.722, 25.047], [0.403, 9.675, 21.382], [8.43, 7.719, 26.575], [0.371, 7.723, 26.519], [6.986, 4.222, 25.047], [1.602, 4.326, 22.949], [2.412, 9.31, 21.786], [8.824, 2.718, 21.608], [7.334, 3.752, 22.82], [0.39, 0.865, 19.778], [7.675, 1.814, 14.343], [8.72, 6.344, 19.721], [6.554, 5.535, 17.914], [2.575, 8.107, 20.079], [6.022, 4.238, 16.749], [9.159, 8.134, 16.631], [10.385, 6.077, 14.82], [8.888, 3.391, 19.382], [4.558, 9.588, 16.488], [0.911, 8.474, 14.002], [1.61, 9.267, 15.166], [9.664, 9.756, 17.261], [5.367, 0.255, 15.408], [6.645, 9.92, 11.023], [9.166, 3.983, 13.872], [2.609, 6.439, 19.869], [6.683, 2.761, 17.376], [3.762, 10.328, 17.714], [6.042, 0.387, 19.064], [0.349, 10.188, 16.003], [1.303, 7.735, 16.535], [5.05, 3.989, 19.452], [6.423, 9.165, 18.887], [3.628, 1.445, 12.334], [4.572, 4.262, 22.85], [6.214, 0.207, 12.548], [10.372, 6.894, 16.376], [4.261, 4.336, 16.691], [5.825, 8.361, 20.241], [9.31, 7.426, 22.371], [7.105, 3.46, 12.362], [3.435, 8.727, 15.568], [5.493, 5.51, 19.299], [8.48, 0.452, 17.422], [6.935, 2.308, 20.728], [2.318, 0.126, 14.189], [2.763, 3.835, 17.577], [6.183, 5.949, 20.927], [6.722, 0.324, 14.258], [0.525, 1.716, 18.455]]}, "structure_after_r2SCAN": {"cell_angstrom": [10.5, 10.5, 32.0], "elements": "Si O Si O O Si Si O Si O O O O Si O Si O O O O Si O Si O O Si Si Si O O O O Si O O Si O O O Si O O O Si O Si O O O O O O O Si Si O O O O O O O Si Si Si O Si O O Si O O O Hf O O O Hf Hf O Hf O O O O O O O O O O Hf O O O Hf O O O Hf O O O O O Hf O O O Hf O Hf O Hf Hf O Hf O O O O O Hf Hf O Hf Hf O O O Hf O Hf Hf O O Hf O O O Hf O Hf Hf O V O O O O V O O O V O V V O V O V O O O O O O V O O O V O O O O O V O O O V O V O", "tags": "000011000110111111111010000111101010110101001101010011001110000000001100122111212212122122211111112122112221221221221211122211112212211221222111111111111111111111111111111111111111111111", "positions_angstrom": [[4.75, 7.036, 8.771], [2.42, 5.132, 6.025], [0.911, 1.338, 6.29], [9.968, 1.146, 5.521], [2.032, 3.688, 16.572], [7.326, 5.621, 9.401], [4.015, 5.354, 6.403], [6.361, 6.863, 8.981], [9.177, 10.267, 5.954], [3.955, 7.287, 10.157], [1.139, 0.82, 11.891], [8.077, 5.046, 8.124], [2.74, 2.473, 10.062], [2.52, 0.342, 12.642], [6.504, 4.376, 9.985], [2.907, 8.241, 10.966], [5.348, 9.349, 10.399], [8.413, 6.524, 13.187], [7.137, 0.688, 9.786], [0.326, 6.62, 9.778], [1.076, 6.0, 11.22], [4.184, 5.686, 8.012], [7.55, 6.84, 11.887], [8.884, 2.545, 8.236], [4.571, 6.675, 5.615], [6.017, 2.934, 6.378], [1.333, 4.062, 6.619], [4.026, 2.237, 10.979], [1.971, 7.201, 11.762], [6.148, 5.96, 11.993], [3.123, 9.494, 11.892], [9.097, 10.41, 7.594], [1.66, 3.556, 9.725], [2.568, 8.235, 5.634], [4.654, 3.634, 11.502], [8.727, 3.839, 7.263], [7.699, 9.61, 14.558], [4.786, 1.306, 9.893], [7.56, 3.459, 6.173], [9.618, 5.53, 13.616], [10.188, 4.301, 6.625], [9.241, 1.927, 12.22], [1.618, 2.688, 5.784], [0.97, 7.788, 8.987], [1.952, 8.79, 9.673], [10.419, 1.598, 11.198], [4.386, 8.223, 7.711], [0.28, 2.975, 10.35], [6.209, 0.022, 7.63], [9.858, 0.636, 9.99], [0.701, 8.116, 7.452], [10.209, 9.089, 5.434], [2.008, 4.907, 10.529], [6.084, 4.37, 11.56], [6.171, 10.5, 6.0], [0.667, 1.459, 7.89], [8.291, 6.212, 10.549], [4.38, 6.442, 18.925], [7.5, 8.44, 11.583], [5.818, 1.536, 5.538], [7.659, 10.104, 5.424], [1.819, 3.884, 8.14], [4.148, 8.184, 6.088], [5.887, 1.155, 8.74], [1.2, 8.951, 6.148], [4.926, 4.071, 5.985], [9.696, 1.158, 8.48], [5.078, 9.391, 5.499], [0.055, 5.455, 12.261], [8.327, 2.826, 13.232], [1.77, 10.483, 6.16], [5.759, 2.565, 7.949], [9.416, 1.149, 20.177], [4.657, 2.604, 26.29], [0.657, 9.608, 24.702], [2.125, 5.134, 18.859], [2.453, 0.496, 20.218], [2.437, 2.647, 22.376], [7.323, 7.854, 25.188], [4.158, 2.443, 21.362], [4.66, 6.103, 26.289], [3.514, 0.855, 26.712], [6.602, 0.907, 23.102], [5.956, 7.852, 26.66], [4.636, 10.361, 21.288], [0.659, 6.106, 24.702], [5.908, 9.606, 24.704], [9.999, 4.775, 21.701], [0.704, 4.354, 26.657], [8.433, 2.604, 24.899], [8.436, 6.104, 24.897], [10.307, 5.263, 19.589], [3.519, 2.65, 18.555], [1.146, 6.463, 20.627], [0.867, 2.466, 21.197], [5.173, 6.342, 22.759], [5.808, 8.75, 17.4], [2.405, 0.773, 23.067], [8.764, 4.354, 26.71], [0.717, 6.188, 22.612], [5.905, 2.605, 24.703], [3.516, 7.855, 26.711], [6.922, 4.827, 15.417], [1.886, 7.857, 23.045], [0.654, 2.603, 24.699], [9.909, 2.603, 26.287], [3.513, 4.355, 26.715], [0.276, 9.896, 18.694], [5.955, 4.353, 26.66], [9.912, 9.603, 26.29], [4.417, 8.271, 22.675], [9.908, 6.103, 26.287], [0.707, 0.855, 26.659], [8.119, 7.472, 21.37], [2.072, 4.354, 25.186], [3.186, 9.605, 24.9], [6.061, 9.587, 22.482], [5.908, 6.104, 24.702], [3.6, 5.988, 21.38], [6.876, 7.656, 23.073], [8.107, 9.475, 21.791], [8.766, 0.856, 26.714], [4.659, 9.604, 26.289], [7.322, 0.854, 25.189], [9.477, 1.244, 22.876], [9.854, 9.836, 22.822], [7.98, 2.081, 18.978], [8.252, 9.181, 18.667], [3.183, 2.605, 24.901], [3.186, 6.103, 24.9], [6.012, 2.817, 22.517], [5.956, 0.856, 26.661], [2.072, 0.854, 25.185], [4.23, 1.198, 19.735], [10.307, 5.788, 17.582], [8.434, 9.605, 24.906], [2.074, 7.854, 25.186], [0.71, 9.81, 21.478], [8.765, 7.851, 26.714], [0.706, 7.856, 26.658], [7.321, 4.354, 25.186], [1.914, 4.456, 23.076], [2.736, 9.458, 21.894], [9.134, 2.868, 21.735], [7.666, 3.865, 22.94], [0.691, 1.058, 19.9], [7.719, 1.836, 14.342], [9.0, 6.655, 19.831], [6.862, 5.733, 18.059], [2.911, 8.261, 20.17], [6.334, 4.471, 16.861], [9.334, 8.209, 16.646], [10.404, 6.111, 14.846], [9.138, 3.618, 19.509], [4.612, 9.739, 16.603], [0.948, 8.498, 14.033], [1.645, 9.284, 15.221], [9.754, 9.894, 17.428], [5.462, 0.337, 15.42], [6.666, 9.938, 11.037], [9.215, 3.994, 13.854], [2.89, 6.587, 20.016], [6.99, 2.981, 17.442], [3.875, 10.594, 17.785], [6.29, 0.563, 19.064], [0.437, 10.192, 16.039], [1.441, 7.767, 16.534], [5.482, 4.096, 19.614], [6.652, 9.348, 18.888], [3.638, 1.459, 12.313], [4.892, 4.394, 22.976], [6.253, 0.215, 12.535], [10.474, 6.959, 16.414], [4.577, 4.546, 16.813], [6.33, 8.487, 20.305], [9.665, 7.546, 22.633], [7.122, 3.473, 12.37], [3.501, 8.879, 15.689], [5.826, 5.647, 19.473], [8.856, 0.806, 17.443], [7.233, 2.412, 20.852], [2.386, 0.158, 14.204], [3.055, 4.076, 17.71], [6.466, 6.078, 21.12], [6.769, 0.345, 14.284], [0.881, 1.918, 18.594]]}, "notes_on_the_results": {"note": "This is one small cell. Its step scatters from cell to cell by 0.6 to 1.2 V, depending on the layer, so only the mean of many is a prediction. A state's shares are as the DFT code divides it among the atoms, and another division would give other shares. In 27 of the 111 cells in the mean, cutting 3 bonds or fewer would part the two films. The other 84 have a mean shift of −0.61 ± 0.08 V."}, "run_times": ["melt and quench of 2 cells with the learned potential PET-MAD, 64 runs (186 atoms): 2,496 to 8,073 s each on 4 vCPUs (AMD EPYC, Intel Xeon).", "r²SCAN relaxation, 127 runs (186 atoms): 136 to 1,476 s each on 16 vCPUs (AMD EPYC, Intel Xeon).", "HSE06 single point, 4 runs (186 atoms): 783 to 1,793 s each on 16 vCPUs (AMD EPYC, Intel Xeon)."]}